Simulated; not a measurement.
{"formula": "La4PtIn12", "space_group": "Im-3m", "property": "relaxed structure and formation energy", "method": {"name": "r²SCAN", "program": "dft", "known_error": "On alloys and other crystals with few anions or none in our tests, it missed measured formation enthalpies by 0.05 eV per atom and volumes by 1.5% on average. Its competing phases and elements may have used any of our builds. Put on one zero, their energies agreed within 0.13 meV per atom in nine of ten, but about one magnetic run in fifty ended in another state."}, "notes": ["A learned potential took the relaxation's first steps, and DFT finished it. No distortion of lower symmetry was looked for, except any that an order of spins or orbitals brings, so the crystal may be unstable against one.", "The values with spin–orbit coupling rest on a further run, with no atom moved. All the others leave it out.", "The hull is built from a list of measured and predicted phases of these elements, in the same method. Most of those were relaxed by a learned potential and then loosely by DFT, which in a few left the potential's cell as it was.", "In our tests the cohesive energies of 22 transition metals missed by 0.4 eV per atom on average, and a compound carries its elements' errors in proportion.", "The states at the Fermi level are averaged over about 0.1 eV.", "A label such as In1 counts that element's sites, in the structure's order.", "The formation energy is relative to double hcp La, fcc Pt and tetragonal In.", "Our list of phases has no other structure of this formula, so none was compared."], "structure": {"cell": {"a": 9.592}, "sites": [["La", "8c", 0.25, 0.25, 0.25], ["Pt", "2a", 0, 0, 0], ["In", "12d", 0.25, 0, 0.5], ["In", "12e", 0.2852, 0, 0]], "relaxed_in": "r²SCAN", "before_relaxation": {"source": "a calculated one from the Alexandria database", "space_group": "Im-3m", "cell": {"a": 9.621}, "sites": [["La", "8c", 0.25, 0.25, 0.25], ["Pt", "2a", 0, 0, 0], ["In", "12d", 0.25, 0, 0.5], ["In", "12e", 0.2856, 0, 0]]}}, "values": {"formation_energy_eV_per_atom": -0.648, "energy_above_hull_meV_per_atom": 3, "cohesive_energy_eV_per_atom": 3.6, "band_gap_eV": 0.0, "states_at_fermi_level_per_eV_per_atom": 0.24, "unenhanced_sommerfeld_coefficient_mJ_per_K2_per_mol_of_atoms": 0.56, "density_g_per_cm3": 8.01, "volume_Å3_per_atom": 25.96, "magnetic_order": "none", "formation_energy_with_spin_orbit_eV_per_atom": -0.649, "band_gap_with_spin_orbit_eV": 0.0, "states_at_fermi_level_with_spin_orbit_per_eV_per_atom": 0.23, "dimensions_of_bonding": 3, "is_polar": false, "nearest_neighbours_Å": {"Pt–In": 2.74, "In–In": 3.16, "La–In": 3.39}, "neighbours": {"La": "12 In (6 at 3.39 and 6 at 3.41 Å) [cuboctahedron]", "Pt": "6 In at 2.74 Å [octahedron]", "In1": "8 In (4 at 3.16 and 4 at 3.39 Å) and 4 La at 3.39 Å [cuboctahedron]", "In2": "1 Pt at 2.74 Å, 4 In at 3.16 Å and 4 La at 3.41 Å"}, "lowest_mixture_of_other_formulas": [{"formula": "LaIn3", "space_group": "P6_3/mmc", "share_of_atoms": 0.706, "formation_energy_eV_per_atom": -0.598, "structure_is_by_analogy": true}, {"formula": "LaPtIn4", "space_group": "Cmcm", "share_of_atoms": 0.235, "formation_energy_eV_per_atom": -0.697, "structure_is_by_analogy": true}, {"formula": "LaPtIn", "space_group": "P-62m", "share_of_atoms": 0.059, "formation_energy_eV_per_atom": -1.104, "structure_is_from": "the Materials Project"}], "energy_above_that_mixture_meV_per_atom": 3}, "notes_on_the_results": {"notes": ["The relaxed crystal is itself among the listed phases, one from Alexandria.", "No moments survive from a start with parallel spins."]}, "run_times": {"relaxation_and_ground_state": ["The learned potential PET-MAD, first guess at the structure, which DFT may not use (17 atoms): 12 s on 4 vCPUs (AMD EPYC).", "r²SCAN single point, 4 runs (17 atoms): from 12 s (3×3×3 k-mesh, spin-polarised) to 22 s (6×6×6 k-mesh) on 4 vCPUs (AMD EPYC), summing to 62 s.", "r²SCAN relaxation (17 atoms, 5×5×5 k-mesh, 5 steps): 9 s on 16 vCPUs (AMD EPYC).", "r²SCAN single point with band energies (17 atoms, 5×5×5 k-mesh, bands at 29 k-points): 13 s on 16 vCPUs (AMD EPYC).", "r²SCAN single point with density of states (17 atoms, 4×4×4 k-mesh, 8×8×8 k-mesh for the density of states): 11 s on 16 vCPUs (AMD EPYC).", "r²SCAN+SOC single point with density of states (17 atoms, 4×4×4 k-mesh, 8×8×8 k-mesh for the density of states): 27 s on 16 vCPUs (AMD EPYC).", "Together these used 21 vCPU-minutes."]}}